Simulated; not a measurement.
{"formula": "CuRu2(P2O7)2", "space_group": "P-1", "property": "Raman spectrum", "method": {"name": "harmonic modes at Γ, from force constants by displacements in r²SCAN", "program": "The DFT code, with our own scripts for the modes and their symmetries", "known_error": "In our tests on 8 metals, half of 23 measured Raman lines were met within 2.1%, but three were 13 to 15% off."}, "notes": ["Only a few kinds of bond are examined in naming a mode's motion, so it may also stretch others.", "The lines' areas aren't calculated.", "Scattering by magnons is left out.", "The k-points can move a metal's low modes far: in our tests a denser mesh raised one by half in one metal, and made a large imaginary one real in another.", "The remaining notes are on the crystal's structure and ground state.", "r²SCAN binds monovalent Cu in oxides too weakly against divalent Cu and the metal, by about 0.1 eV for each Cu atom in our test against measurement. So it makes Cu₂O unstable against CuO and Cu, though the real one is stable.", "Without a U, r²SCAN can turn an insulating oxide or halide with moments into a metal.", "r²SCAN can give a metal moments that are too large, or that the real one lacks, and can choose the wrong order."], "caution": "Some of these results are doubtful; see the notes after them.", "values": {"lines_allowed_by_symmetry": 27, "strongest_line_cm-1": null, "strongest_line_percent_of_area": null, "strongest_line_efficiency_1e-9_per_cm_per_sr": null, "total_efficiency_1e-9_per_cm_per_sr": null, "lines": [{"frequency_cm-1": 87, "symmetry": "Ag", "kinetic_energy_and_motion": "O 83%, P 17%"}, {"frequency_cm-1": 104, "symmetry": "Ag", "kinetic_energy_and_motion": "O 75%, P 25%"}, {"frequency_cm-1": 124, "symmetry": "Ag", "kinetic_energy_and_motion": "O 91%"}, {"frequency_cm-1": 174, "symmetry": "Ag", "kinetic_energy_and_motion": "O 83%, P 17%"}, {"frequency_cm-1": 179, "symmetry": "Ag", "kinetic_energy_and_motion": "O 84%, P 16%"}, {"frequency_cm-1": 206, "symmetry": "Ag", "kinetic_energy_and_motion": "O 79%, P 21%"}, {"frequency_cm-1": 249, "symmetry": "Ag", "kinetic_energy_and_motion": "O 86%; bends P₂O₇ groups"}, {"frequency_cm-1": 299, "symmetry": "Ag", "kinetic_energy_and_motion": "O 83%, P 17%"}, {"frequency_cm-1": 339, "symmetry": "Ag", "kinetic_energy_and_motion": "O 82%, P 18%; bends P₂O₇ groups"}, {"frequency_cm-1": 369, "symmetry": "Ag", "kinetic_energy_and_motion": "O 92%; bends P₂O₇ groups"}, {"frequency_cm-1": 377, "symmetry": "Ag", "kinetic_energy_and_motion": "O 90%; bends P₂O₇ groups"}, {"frequency_cm-1": 437, "symmetry": "Ag", "kinetic_energy_and_motion": "O 81%, P 19%; bends P₂O₇ groups"}, {"frequency_cm-1": 464, "symmetry": "Ag", "kinetic_energy_and_motion": "O 96%; bends P₂O₇ groups"}, {"frequency_cm-1": 475, "symmetry": "Ag", "kinetic_energy_and_motion": "O 74%, P 26%; bends P₂O₇ groups"}, {"frequency_cm-1": 498, "symmetry": "Ag", "kinetic_energy_and_motion": "O 66%, P 34%; bends P₂O₇ groups"}, {"frequency_cm-1": 533, "symmetry": "Ag", "kinetic_energy_and_motion": "O 78%, P 22%; bends P₂O₇ groups"}, {"frequency_cm-1": 557, "symmetry": "Ag", "kinetic_energy_and_motion": "O 68%, P 32%; bends P₂O₇ groups"}, {"frequency_cm-1": 589, "symmetry": "Ag", "kinetic_energy_and_motion": "O 83%, P 17%; bends P₂O₇ groups"}, {"frequency_cm-1": 618, "symmetry": "Ag", "kinetic_energy_and_motion": "O 66%, P 34%; bends P₂O₇ groups"}, {"frequency_cm-1": 760, "symmetry": "Ag", "kinetic_energy_and_motion": "O 52%, P 48%; stretches P–O symmetrically"}, {"frequency_cm-1": 913, "symmetry": "Ag", "kinetic_energy_and_motion": "O 75%, P 25%; stretches P–O"}, {"frequency_cm-1": 982, "symmetry": "Ag", "kinetic_energy_and_motion": "O 77%, P 23%; stretches P–O antisymmetrically"}, {"frequency_cm-1": 1009, "symmetry": "Ag", "kinetic_energy_and_motion": "O 64%, P 36%; stretches P–O antisymmetrically"}, {"frequency_cm-1": 1049, "symmetry": "Ag", "kinetic_energy_and_motion": "O 84%, P 16%; stretches P–O"}, {"frequency_cm-1": 1098, "symmetry": "Ag", "kinetic_energy_and_motion": "O 64%, P 36%; stretches P–O antisymmetrically"}, {"frequency_cm-1": 1106, "symmetry": "Ag", "kinetic_energy_and_motion": "O 65%, P 35%; stretches P–O antisymmetrically"}, {"frequency_cm-1": 1137, "symmetry": "Ag", "kinetic_energy_and_motion": "O 78%, P 22%; stretches P–O"}], "optical_modes_by_where_symmetry_allows_them": {"Raman": "27Ag", "infrared": "33Au"}}, "structure": {"cell": {"a": 4.82, "b": 6.767, "c": 8.178, "alpha": 92.75, "beta": 92.12, "gamma": 107.6}, "sites": [["Cu", "1a", 0, 0, 0], ["Ru", "1b", 0, 0, 0.5], ["Ru", "1e", 0.5, 0.5, 0], ["P", "2i", 0.0363, 0.66, 0.7695], ["P", "2i", 0.3833, 0.7471, 0.3134], ["O", "2i", 0.1467, 0.8473, 0.6707], ["O", "2i", 0.1241, 0.2858, 0.0804], ["O", "2i", 0.1772, 0.8804, 0.3216], ["O", "2i", 0.1961, 0.5125, 0.343], ["O", "2i", 0.2802, 0.5753, 0.817], ["O", "2i", 0.3839, 0.2151, 0.5496], ["O", "2i", 0.4869, 0.751, 0.1389]], "relaxed_in": "r²SCAN", "starting_structure": "a calculated one from the Materials Project"}, "ground_state": {"method": "r²SCAN", "program": "dft", "energy_above_hull_meV_per_atom": 18, "magnetic_order": "ferromagnetic"}, "notes_on_the_results": {"notes": ["In r²SCAN the crystal has no gap, so any laser would be in resonance.", "In its harmonic spectrum, by frozen waves, a mode at Γ or on the zone's boundary is too soft, beside the calculation's noise, to be sure of its frequency or that it's real.", "The remaining notes are on the crystal's structure and ground state.", "The ground state's Fermi level lies about 0.8 eV below a gap of about 0.8 eV, with 3 holes between them for every 21 atoms.", "The ground state leaves out spin–orbit coupling, which is strong on Ru, and can change or remove the moments, and with them the order and any gap."]}, "run_times": {"this_property": ["r²SCAN finite-difference Γ-point phonons with their ground state (21 atoms, 378 k-points, spin-polarised): 2.7 h on 16 vCPUs (Intel Xeon)."]}}